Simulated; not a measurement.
{"formula": "Lu2OsB6", "space_group": "Pbam", "property": "Bader charges", "method": {"name": "r²SCAN, with Bader's analysis of the density", "program": "our DFT code", "known_error": "In our tests on over 100 crystals, our DFT code's and VASP's mean charges of an element differed by 0.01 e in the median, and by about 0.3 e at most, in perchlorates, where our DFT code's match a calculation with all the electrons."}, "notes": ["Sites are numbered by element in the order of the structure's list, and are given only where an element's atoms differ by 0.05 e or more.", "A Bader charge is not an oxidation state: in a salt it's usually smaller, and in an alloy it also counts how the atoms share the space.", "Our own script averages the atoms' charges, and gives any maximum of the density on a bond between two like atoms of a non-metal or metalloid to those atoms.", "Electrons between the atoms, as in an electride, count as an atom's unless the density has a maximum there.", "The values leave out spin–orbit coupling."], "structure": {"cell": {"a": 9.006, "b": 11.368, "c": 3.578}, "sites": [["Lu", "4g", 0.0561, 0.1262, 0], ["Lu", "4g", 0.1802, 0.414, 0], ["Os", "4g", 0.1372, 0.6788, 0], ["B", "4h", 0.019, 0.2868, 0.5], ["B", "4h", 0.0531, 0.5662, 0.5], ["B", "4h", 0.1069, 0.9704, 0.5], ["B", "4h", 0.1307, 0.8155, 0.5], ["B", "4h", 0.2084, 0.2342, 0.5], ["B", "4h", 0.2489, 0.5793, 0.5]], "relaxed_in": "r²SCAN", "starting_structure": "a calculated one from the Materials Project"}, "values": {"mean_charges_e": {"Lu": 1.71, "Os": -0.16, "B": -0.55}, "charges_of_unlike_sites_e": {"Lu1": 1.63, "Lu2": 1.8, "B1": -0.5, "B2": -0.44, "B3": -0.8, "B4": -0.49, "B5": -0.51, "B6": -0.52}, "mean_basin_volumes_Å3": {"Lu": 11.9, "Os": 15.7, "B": 8.7}}, "ground_state": {"method": "r²SCAN", "program": "our DFT code", "energy_above_hull_meV_per_atom": 0, "magnetic_order": "none"}, "run_times": {"this_property": ["Our DFT code, r²SCAN single point with Bader charges (36 atoms, 240 k-points): 50 s on 16 vCPUs (AMD EPYC)."]}}